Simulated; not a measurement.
{"formula": "LiGdS2", "space_group": "R-3m", "property": "magnetocrystalline anisotropy and orbital moments", "method": {"name": "r²SCAN with spin–orbit coupling, in the projected form, by second variation, and then self-consistently", "program": "dft", "known_error": "On insulators of Gd and Eu in our tests, the results that passed our checks missed the measured anisotropy by up to 0.4 meV for each such atom. r²SCAN has no unique form for spins that can tilt. On 60 random magnets with small cells, in the DFT code but with older PAW data and coarser k-meshes, the spin–orbit part in its multicollinear form, which we trust less, differed from the projected form's by a median of 21%, and had the other sign for 6."}, "notes": ["These values belong to the calculated collinear order, which may well not be the real one, and another order would have others.", "A half-filled f shell has next to no orbital moment, so its own anisotropy is small. In our tests on gadolinium and on compounds of it and of europium, the results that passed our checks missed the measured anisotropy by up to 0.4 meV for each such atom in insulators, in r²SCAN, and by up to 1.8 in metals, in PBEsol.", "The anisotropy is for 0 K, and includes the dipolar energy. We haven't tested the orbital moments against measurements.", "The remaining notes are on the crystal's structure and ground state.", "The gap in r²SCAN is typically 20 to 30% too narrow, by our tests.", "r²SCAN can choose the wrong magnetic order, or give one to a crystal that really has none."], "structure": {"cell": {"a": 3.955, "c": 18.542}, "sites": [["Li", "3a", 0, 0, 0], ["Gd", "3b", 0, 0, 0.5], ["S", "6c", 0, 0, 0.2504]], "relaxed_in": "r²SCAN", "starting_structure": "a calculated one from the Materials Project"}, "values": {"anisotropy_constant_MJ_per_m3": 0.012, "anisotropy_energy_meV_per_magnetic_atom": 0.0061, "hard_axis": "[120]", "direction_is_clear_of_the_known_error": false, "orbital_moments_μB": {"spins along c": {"Gd": 0.018}, "spins along a": {"Gd": 0.017}}}, "ground_state": {"method": "r²SCAN", "program": "dft", "energy_above_hull_meV_per_atom": 0, "magnetic_order": "antiferromagnetic"}, "notes_on_the_results": {"notes": ["In the calculated order, spins are opposed in 2/3 of the Gd–Gd pairs at 3.96 Å. The real crystal's pattern can be another.", "Spin–orbit coupling is added to the collinear state by second variation, and then self-consistently. In r²SCAN the spin moments within atomic spheres are Gd ±6.96 μB. Without spin–orbit coupling, and on a rough k-mesh, the gap is about 2.3 eV. With the coupling, the narrowest in the self-consistent runs is 2.33 eV.", "The easiest direction comes out as c. Spins along a cost 0.0061 meV per magnetic atom more, and along [120], the hardest, 0.2430. The barrier between the first two is K = 0.012 MJ/m³, to within about 0.006 from the k-points and their smearing. K is too near its error, so which direction is easier isn't settled. The order has less symmetry than the crystal, and this is for the domain whose spins are reversed by the shortest step along [110] and kept by that along a.", "In meV per magnetic atom, the energy along a less that along c is made of +0.060 from spin–orbit coupling in second variation, −0.002 from making it self-consistent and −0.051 from the dipolar fields between the atoms (without a sample's shape). Half the change in each element's spin–orbit energy is Li +0.000, Gd +0.049, S +0.006. That splits what two elements cause together equally between them, and would add up to the first part if second order were exact.", "Orbital moments are means over a site's atoms, projected on orthogonalised (Löwdin) atomic orbitals, in second variation, and positive where parallel to the atom's spin.", "The dipolar part is summed over the spin density of the run without spin–orbit coupling. It leaves out each atom's field on itself, taking an atom to be all the points that lie nearest to it.", "In its projected form, r²SCAN sees the spin density only along the direction that is being tested, so a tilt of the spins away from that direction has no exchange field.", "The finest k-mesh has 432 points, with a smearing of 0.05 eV. The directions are compared by their free energies at that smearing. The PAW data and the cutoff, of 429 eV, are the defaults of the DFT code."]}, "run_times": {"this_property": ["r²SCAN single point (8 atoms, 54 k-points, spin-polarised): 6 s on 8 vCPUs (Intel Xeon).", "NumPy and SciPy, dipolar sum over the spin density: 2 s on 8 vCPUs (Intel Xeon).", "r²SCAN single point with force-theorem magnetic anisotropy, continued from the converged state (8 atoms, 54 k-points, 432-point k-mesh for the non-self-consistent bands, spin-polarised): 40 s on 8 vCPUs (Intel Xeon).", "r²SCAN+SOC single point, 4 runs (8 atoms, 432 k-points, non-collinear): 53 to 57 s each on 8 vCPUs (Intel Xeon), summing to 3.7 min.", "Together these used 36 vCPU-minutes."]}}